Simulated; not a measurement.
{"formula": "Ti2VGa", "space_group": "Ama2", "property": "orbital make-up of the electronic states", "method": {"name": "r²SCAN, with Löwdin's projections of the states", "program": "our DFT code", "known_error": "In our tests on 61 crystals, our DFT code and VASP agreed within 0.05 eV on a centre and 1 point on a share nine times in ten, but another choice of orbitals often changes a share by 10 to 60% of itself, and typically moves a centre by 0.1 eV, or by 0.3 for an early metal's d and 0.7 for a metal's p."}, "notes": ["Our DFT code projects the states on free atoms' orbitals, made orthogonal by Löwdin's method, and our own script averages over energy, so counts and shares are approximate.", "A shell's centre is the mean energy of the middle 80% of its filled states, over all its element's atoms, and its marks are the means around their 10% and 90% points. Its count includes its share of the bonds, so a formally empty shell has one too.", "Energies are from the Fermi level, and states are counted down to −17 eV. A shell may have gaps between its marks, so its centre is a mean and needn't be a level. Weight in a distant band can pull a mark far out, and the centre too.", "Densities of states are of both spins, and are converged to about 5%, except beside narrow peaks and in dips. Those at the Fermi level are averaged over about 0.1 eV, so beside a steep edge they take in its tail.", "The rest of the states lies in shells that aren't named, such as most elements' outer s, or in no orbital, as between the atoms. Most metals' empty p shells aren't projected on, so their neighbours' counts and shares take in part of that weight.", "The remaining notes are on the crystal's structure and ground state.", "r²SCAN can give a metal moments that are too large, or that the real one lacks, and can choose the wrong order."], "caution": "The crystal's structure or ground state is in some doubt; see the notes after the results.", "values": {"filled_shells": {"Ti 3d": {"electrons_per_atom": 2.9, "centre_eV": -1.45, "lower_mark_eV": -3.6, "upper_mark_eV": -0.3}, "V 3d": {"electrons_per_atom": 3.9, "centre_eV": -1.5, "lower_mark_eV": -3.1, "upper_mark_eV": -0.4}, "Ga 4s": {"electrons_per_atom": 1.2, "centre_eV": -7.11, "lower_mark_eV": -8.1, "upper_mark_eV": -4.6}, "Ga 4p": {"electrons_per_atom": 2.8, "centre_eV": -2.64, "lower_mark_eV": -4.3, "upper_mark_eV": -1.0}}, "states_at_the_fermi_level_per_eV_per_atom": 0.82, "mean_states_per_eV_per_atom_in_ranges_from_the_fermi_level": {"−1.5 to 0 eV": 1.04, "−0.3 to 0 eV": 0.81, "0 to 0.3 eV": 1.04, "0 to 1.5 eV": 0.93}, "shares_at_the_fermi_level_percent": {"Ti 3d": 61, "V 3d": 24, "Ga 4p": 7, "Ga 4s": 1, "the rest": 8}, "states_at_the_fermi_level_per_eV_per_atom_of_its_element": {"Ti 3d": 1.01, "V 3d": 0.78, "Ga 4s": 0.019, "Ga 4p": 0.22}}, "structure": {"cell": {"a": 4.987, "b": 7.065, "c": 7.059}, "sites": [["Ti", "4a", 0, 0, 0], ["Ti", "4b", 0.25, 0.1264, 0.3824], ["V", "4b", 0.25, 0.3725, 0.1292], ["Ga", "4b", 0.25, 0.2487, 0.7534]], "relaxed_in": "r²SCAN", "starting_structure": "a calculated one from the Open Quantum Materials Database"}, "ground_state": {"method": "r²SCAN", "program": "our DFT code", "energy_above_hull_meV_per_atom": 42, "magnetic_order": "antiferromagnetic"}, "notes_on_the_results": {"notes": ["Within 1.5 eV of the Fermi level the density of states, per eV and atom and averaged over about 0.1 eV, is highest (1.85) at the lower end of that range. Within 1.5 eV of the Fermi level it is lowest (0.54) at +1.05 eV.", "The remaining notes are on the crystal's structure and ground state.", "In its magnetic order, a distortion shifts atoms by up to 0.04 Å, which is averaged out in the structure that is given."]}, "run_times": {"this_property": ["Our DFT code, r²SCAN single point with density of states (32 atoms, 105 k-points, 650-point k-mesh for the density of states, spin-polarised): 14 min on 16 vCPUs (Intel Xeon)."]}}